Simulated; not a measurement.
{"formula": "HgCrNpO6", "space_group": "C2/c", "property": "electric field gradients and quadrupole couplings", "method": {"name": "r²SCAN+U (U = 1 eV on Cr and 1 eV on Np)", "program": "dft", "known_error": "These runs use the DFT code's usual PAW data, as the ground state did."}, "notes": ["The gradients are for atoms at rest. Vzz is the tensor's principal value of largest size. A coupling is the size of eQVzz/h, for the isotope's tabulated quadrupole moment Q (Stone, IAEA, INDC(NDS)-0833, 2021). A site's number counts its element's sites in the structure's order.", "Spin–orbit coupling is left out, which can move the gradients at and beside Hg and Np. In our tests it moved some heavy elements' by next to nothing, and Bi's in Bi₂Se₃ by over half.", "We haven't compared a gradient at Hg with measurement, so the known error doesn't cover it.", "The gradients are those of the magnetic state, whose order, uneven filling of the orbitals or slight distortion can give a site a gradient or an asymmetry that the structure's symmetry forbids. Where it makes a site's atoms differ, the largest is given. An NQR line leaves out the hyperfine field of that order, which would split it.", "The remaining notes are on the crystal's structure and ground state.", "The ground state's moments on neptunium are the spins alone, without the orbital moments that spin–orbit coupling brings. The real moments on neptunium, and their order, may be quite different, or they may vanish.", "In our tests on oxides, the gap in r²SCAN with a U missed measured ones by 0.5 eV on average, and was about as often too wide as too narrow.", "r²SCAN+U can choose the wrong magnetic order, or give one to a crystal that really has none.", "With a U, an order of the d orbitals can distort a crystal far more than it really does."], "caution": "Some of these results are doubtful; see the notes after them.", "structure": {"cell": {"a": 5.568, "b": 8.901, "c": 10.01, "beta": 91.26}, "sites": [["Hg", "4a", 0, 0, 0], ["Cr", "4e", 0, 0.2826, 0.25], ["Np", "4e", 0, 0.6258, 0.25], ["O", "8f", 0.12, 0.4522, 0.1468], ["O", "8f", 0.1453, 0.1486, 0.1378], ["O", "8f", 0.1887, 0.2236, 0.6509]], "relaxed_in": "r²SCAN+U (U = 1 eV on Cr and 1 eV on Np)", "starting_structure": "a calculated one from the Alexandria database"}, "values": {"sites": {"Hg": {"Vzz_1e21_V_per_m2": -45.7, "asymmetry": 0.22, "Vzz_axis": "towards a neighbouring O", "isotope": "201Hg", "quadrupole_coupling_size_MHz": 428, "highest_NQR_line_MHz": 216}, "Cr": {"Vzz_1e21_V_per_m2": -6.03, "asymmetry": 0.32, "isotope": "53Cr", "quadrupole_coupling_size_MHz": 21.9, "highest_NQR_line_MHz": 11.1}, "Np": {"Vzz_1e21_V_per_m2": null}, "O1": {"Vzz_1e21_V_per_m2": -4.24, "asymmetry": 0.26, "isotope": "17O", "quadrupole_coupling_size_MHz": 2.62, "highest_NQR_line_MHz": 0.776}, "O2": {"Vzz_1e21_V_per_m2": 7.44, "asymmetry": 0.33, "isotope": "17O", "quadrupole_coupling_size_MHz": 4.6, "highest_NQR_line_MHz": 1.35}, "O3": {"Vzz_1e21_V_per_m2": -5.26, "asymmetry": 0.57, "isotope": "17O", "quadrupole_coupling_size_MHz": 3.26, "highest_NQR_line_MHz": 0.924}}}, "ground_state": {"method": "r²SCAN+U", "program": "dft", "energy_above_hull_meV_per_atom": 85, "magnetic_order": "ferromagnetic", "kind_of_order_is_decided_in_this_method": false}, "notes_on_the_results": {"notes": ["In 10²¹ V/m², Vzz comes out as +36.0 (asymmetry 1.00) at Np. That isn't given as a value, since the f shell may be partly filled, and this calculation can't be relied on for which of its orbitals are filled.", "Where the asymmetry is near 1, Vzz's sign and axis say little.", "The remaining notes are on the crystal's structure and ground state.", "The crystal's relaxation moved far from the starting structure.", "The crystal's relaxation began in space group P-31c with 18 atoms in the primitive cell, and didn't keep that symmetry.", "The magnetic order is undecided, since no other order was obtained on this structure.", "The electrons with a U may settle in several states, and this is the lowest that a search found in this cell."]}, "run_times": {"this_property": ["r²SCAN+U single point with electric field gradients (18 atoms, 180 k-points, spin-polarised): 5.1 min on 4 vCPUs (Intel Xeon)."]}}